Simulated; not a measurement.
{"formula": "Ta2Mn5AlB2", "space_group": "P4/mbm", "property": "magnetic ground state among collinear orders", "method": {"name": "r²SCAN", "program": "dft", "known_error": "On metals of V to Ni other than oxides and halides in our tests, it told rightly whether a magnet has a net moment or is an antiferromagnet in 82 of 96, made strong magnets' net moments 14% too large on average, and gave moments to 13 of 22 that have no magnetic order. Its competing phases and elements may have used any of our builds. Put on one zero, their energies agreed within 0.13 meV per atom in nine of ten, but about one magnetic run in fifty ended in another state."}, "notes": ["The moments are spins alone, and a site's is that within a sphere whose radius is about 0.4 of its atom's shortest bond.", "A label such as Mn1 counts that element's sites, in the structure's order.", "The values with spin–orbit coupling rest on a further run, with no atom moved and the spins started along c. All the others leave it out.", "Moments that are too large can reverse the polarisation's sign, as they do in iron.", "In our tests r²SCAN made most magnetic metals' net moments too large, a few by over half. A weak moment can be several times too large, and even a large one may not be real."], "caution": "Some of these results are doubtful; see the notes after them.", "values": {"magnetic_order": "ferromagnetic", "kind_of_order_is_decided_in_this_method": false, "net_moment_μB_per_formula_unit": 7.39, "magnetisation_T": 0.74, "site_moments_μB": {"Ta": -0.39, "Mn1": 0.47, "Mn2": 2.03, "Al": -0.04, "B": -0.13}, "spin_polarisation_at_fermi_level_percent": -46, "with_spin_orbit": {"sizes_of_spin_moments_μB": {"Ta": 0.38, "Mn": {"from": 0.47, "to": 2.02}}, "net_spin_moment_μB_per_formula_unit": 7.4}, "without_it_on_the_same_k_points": {"sizes_of_spin_moments_μB": {"Ta": 0.39, "Mn": {"from": 0.46, "to": 2.02}}, "net_spin_moment_μB_per_formula_unit": 7.36}, "list_of_orders": [{"order": "parallel spins", "energy_meV_per_magnetic_atom": 0}, {"order": "spins opposed in none of the Mn2–Mn2 pairs at 2.81 Å and half of the Mn1–Mn1 pairs at 3.15 Å", "energy_meV_per_magnetic_atom": 47}, {"order": "spins opposed in none of the Mn2–Mn2 pairs at 2.81 Å and all of the Mn1–Mn1 pairs at 3.15 Å", "energy_meV_per_magnetic_atom": 64}]}, "structure": {"cell": {"a": 8.594, "c": 3.151}, "sites": [["Ta", "4g", 0.1751, 0.6751, 0], ["Mn", "2c", 0, 0.5, 0.5], ["Mn", "8j", 0.0679, 0.2212, 0.5], ["Al", "2a", 0, 0, 0], ["B", "4g", 0.3799, 0.8799, 0]], "relaxed_in": "r²SCAN", "starting_structure": "a calculated one from the Alexandria database"}, "ground_state": {"method": "r²SCAN", "program": "dft", "energy_above_hull_meV_per_atom": 84}, "notes_on_the_results": {"notes": ["By their coarse meshes of k-points, the list's energies can be several meV off.", "The polarisation is averaged over about 0.1 eV, and is negative since it favours the minority spin.", "The magnetic order is undecided, since the lowest states are too close to rank with confidence. One of them has a net moment of 7.7 μB per formula unit, and the values are for another. The opposed moments on Ta are too small to count in the order's name, and over 0.5 μB they would make it ferrimagnetic.", "This is the lowest state found from 18 collinear starts. The list's distances and energies, per magnetic atom, are from rougher runs with fewer k-points, on the structure relaxed from parallel spins. With the two compared states relaxed and with the full k-points, the best other state of short period (spins opposed in none of the Mn2–Mn2 pairs at 2.81 Å and all of Mn1–Mn1 at 3.15 Å) lies 56 meV per magnetic atom higher. An order that turns over less often, as with two layers up and two down, or unevenly, as with one spin in four, lies closer to parallel spins, at +47 meV per magnetic atom in the rougher runs, but isn't counted as the best other state. The list leaves out further states, from +98 up. The atoms that count as magnetic here are 4/5 of the Mn."]}}